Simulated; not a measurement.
{"formula": "Rb3KTl2I6", "space_group": "C2/m", "property": "relaxed structure and formation energy", "method": {"name": "r²SCAN+rVV10", "program": "our DFT code"}, "notes": ["A learned potential took the relaxation's first steps, and DFT finished it. No distortion of lower symmetry was looked for, except any that an order of spins or orbitals brings, so the crystal may be unstable against one.", "The values with spin–orbit coupling rest on a further run, with no atom moved. All the others leave it out. In our tests on six compounds, our DFT code and VASP differed by 0.01 eV per atom on average in the coupling's effect on the formation energy.", "The hull is built from a list of measured and predicted phases of these elements, in the same method. Most of those were relaxed by a learned potential and then loosely by DFT, which in a few left the potential's cell as it was.", "Without spin–orbit coupling, which lowers free atoms of Tl, Pb, Bi and Po, the cohesive energy is too high.", "A label such as Rb1 counts that element's sites, in the structure's order.", "The formation energy is relative to bcc Rb, bcc K, hcp Tl and solid I₂.", "Our list of phases has no other structure of this formula, so none was compared.", "Without spin–orbit coupling, the gap in r²SCAN+rVV10 of a halide of Tl or Pb is typically about 10% too narrow.", "With spin–orbit coupling a gap in r²SCAN+rVV10 is usually too narrow, so it needn't be nearer the real one than the gap without."], "structure": {"cell": {"a": 8.744, "b": 15.143, "c": 8.743, "beta": 109.47}, "sites": [["Rb", "2a", 0, 0, 0], ["Rb", "4g", 0, 0.3322, 0], ["K", "2d", 0, 0.5, 0.5], ["Tl", "4h", 0, 0.1662, 0.5], ["I", "4i", 0.247, 0, 0.739], ["I", "8j", 0.2455, 0.3336, 0.7377]], "relaxed_in": "r²SCAN+rVV10", "before_relaxation": {"source": "a calculated one from the Alexandria database", "space_group": "C2/m", "cell": {"a": 8.95, "b": 15.478, "c": 8.935, "beta": 109.46}, "sites": [["Rb", "2a", 0, 0, 0], ["Rb", "4g", 0, 0.3323, 0], ["K", "2d", 0, 0.5, 0.5], ["Tl", "4h", 0, 0.1663, 0.5], ["I", "4i", 0.2464, 0, 0.7395], ["I", "8j", 0.2459, 0.3332, 0.7377]]}}, "values": {"formation_energy_eV_per_atom": -1.367, "energy_above_hull_meV_per_atom": 11, "cohesive_energy_eV_per_atom": 2.77, "band_gap_eV": 3.78, "gap_is_direct": true, "least_direct_gap_eV": 3.78, "density_g_per_cm3": 4.46, "volume_Å3_per_atom": 45.48, "magnetic_order": "none", "formation_energy_with_spin_orbit_eV_per_atom": -1.329, "band_gap_with_spin_orbit_eV": 3.41, "least_direct_gap_with_spin_orbit_eV": 3.41, "dimensions_of_bonding": 3, "is_polar": false, "nearest_neighbours_Å": {"K–I": 3.51, "Tl–I": 3.51, "Rb–I": 3.62}, "neighbours": {"Rb1": "6 I at 3.63 Å [RbI₆ octahedron]", "Rb2": "6 I (2 at 3.62 and 4 at 3.63 Å) [RbI₆ octahedron]", "K": "6 I at 3.51 Å [KI₆ octahedron]", "Tl": "6 I (2 at 3.51 and 4 at 3.52 Å) [TlI₆ octahedron]", "I1": "1 K at 3.51 Å, 2 Tl at 3.52 Å and 3 Rb at 3.63 Å", "I2": "1 K at 3.51 Å, 2 Tl at 3.51 and 3.52 Å and 3 Rb (1 at 3.62 and 2 at 3.63 Å)"}, "lowest_mixture_of_other_formulas": [{"formula": "RbI", "space_group": "Fm-3m", "share_of_atoms": 0.5, "formation_energy_eV_per_atom": -1.71, "structure_is_from": "the Materials Project"}, {"formula": "TlI", "space_group": "Cmcm", "share_of_atoms": 0.333, "formation_energy_eV_per_atom": -0.724, "structure_is_from": "the Materials Project"}, {"formula": "KI", "space_group": "Fm-3m", "share_of_atoms": 0.167, "formation_energy_eV_per_atom": -1.693, "structure_is_from": "the Materials Project"}], "energy_above_that_mixture_meV_per_atom": 11}, "notes_on_the_results": {"notes": ["Through its 6 I, Tl shares edges with 3 Tl. That count leaves out Rb and K.", "No moments survive from a start with parallel spins.", "The band gap is direct, at the zone-boundary point k = (0, 0, 0.5). Here k is in the reciprocal axes of the conventional cell."], "on_the_method": {"known_error": "On compounds with a large volume per atom in our tests, it missed measured formation enthalpies by 0.06 eV per atom and volumes by 1.7% on average. Its competing phases and elements may have used any of our builds. Put on one zero, their energies agreed within 0.13 meV per atom in nine of ten, but about one magnetic run in fifty ended in another state."}}, "run_times": {"relaxation_and_ground_state": ["The learned potential PET-MAD, first guess at the structure, which DFT may not use (12 atoms): 18 s on 4 vCPUs (AMD EPYC).", "Our DFT code, r²SCAN+rVV10 single point (12 atoms, 3×3×3 k-mesh, spin-polarised): 10 s on 16 vCPUs (Intel Xeon).", "Our DFT code, r²SCAN+rVV10 single point (12 atoms, 16 k-points): 18 s on 4 vCPUs (Intel Xeon).", "Our DFT code, r²SCAN+rVV10 relaxation, 2 runs (12 atoms): 8 s (3×3×3 k-mesh, 6 steps) and 15 s (84 k-points, 2 steps) on 16 vCPUs.", "Our DFT code, r²SCAN+rVV10 single point with band energies, 2 runs (12 atoms, 3×3×3 k-mesh): 12 s (bands at 42 k-points) and 15 s (bands at 51 k-points) on 16 vCPUs (Intel Xeon).", "Our DFT code, r²SCAN+rVV10+SOC single point with band energies, 2 runs (12 atoms, 16 k-points): 11 s (with a search for the band edges over many further k-points) and 33 s (bands at 9 k-points) on 16 vCPUs.", "Together these used 30 vCPU-minutes."]}}